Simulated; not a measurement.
{"formula": "Ba4Y2Cu6O13", "space_group": "Fmmm", "property": "relaxed structure and formation energy", "method": {"name": "r²SCAN", "program": "dft", "known_error": "On oxides and halides in our tests, it missed measured formation enthalpies by 0.07 eV per atom and volumes by 1% on average. Its competing phases and elements may have used any of our builds. Put on one zero, their energies agreed within 0.13 meV per atom in nine of ten, but about one magnetic run in fifty ended in another state."}, "notes": ["A learned potential took the relaxation's first steps, and DFT finished it. No distortion of lower symmetry was looked for, except any that an order of spins or orbitals brings, so the crystal may be unstable against one.", "The hull is built from a list of measured and predicted phases of these elements, in the same method. Most of those were relaxed by a learned potential and then loosely by DFT, which in a few left the potential's cell as it was.", "In our tests the cohesive energies of 22 transition metals missed by 0.4 eV per atom on average, and a compound carries its elements' errors in proportion.", "A label such as Cu1 counts that element's sites, in the structure's order.", "The formation energy is relative to bcc Ba, hcp Y (ferromagnetic in r²SCAN, unlike the real metal; the moments lower that metal by about 40 meV per Y atom), fcc Cu and O₂ molecules.", "The relaxed crystal is itself among the listed phases, one from the Materials Project.", "r²SCAN binds monovalent Cu in oxides too weakly against divalent Cu and the metal, by about 0.1 eV for each Cu atom in our test against measurement. So it makes Cu₂O unstable against CuO and Cu, though the real one is stable.", "r²SCAN can choose the wrong magnetic order, or give one to a crystal that really has none."], "caution": "Some of these results are doubtful; see the notes after them.", "values": {"formation_energy_eV_per_atom": -2.091, "energy_above_hull_meV_per_atom": 7, "cohesive_energy_eV_per_atom": 5.16, "band_gap_eV": 0.41, "density_g_per_cm3": 6.21, "volume_Å3_per_atom": 14.08, "magnetic_order": "antiferromagnetic", "kind_of_order_is_decided_in_this_method": true, "net_moment_μB_per_formula_unit": 0.0, "dimensions_of_bonding": 3, "is_polar": false, "nearest_neighbours_Å": {"Cu–O": 1.81, "Y–O": 2.37, "Ba–O": 2.7}, "neighbours": {"Ba": "9 O at 2.70 to 2.99 Å", "Y": "8 O (2 at 2.37 and 6 at 2.41 Å) [YO₈ cube]", "Cu1": "3 O (2 at 1.81 and 1 at 1.87 Å) [CuO₃, flat, with angles of 98 and 165°]", "Cu2": "5 O (4 at 1.92 to 1.96 and 1 at 2.52 Å)", "O1": "2 Cu at 1.87 Å (180° apart) and 4 Ba at 2.93 Å", "O2, O3 and O4": "2 Cu at 1.92 to 1.96 Å (168 to 172° apart), 2 Y at 2.37 to 2.41 Å and 2 Ba at 2.86 to 2.99 Å", "O5": "2 Cu at 1.81 and 2.52 Å and 4 Ba (2 at 2.70 and 2 at 2.85 Å)"}, "shortest_distances_of_other_pairs_Å": {"Y–Cu": 3.16, "Cu–Cu": 3.21, "Ba–Cu": 3.38, "Ba–Y": 3.64, "Ba–Ba": 3.71, "Y–Y": 3.83}, "lowest_mixture_of_other_formulas": [{"formula": "Ba2YCu3O6", "space_group": "P4/mmm", "share_of_atoms": 0.416, "formation_energy_eV_per_atom": -2.131, "structure_is_from": "the Materials Project"}, {"formula": "Ba2YCu4O8", "space_group": "Cmmm", "share_of_atoms": 0.4, "formation_energy_eV_per_atom": -1.899, "structure_is_from": "the Materials Project"}, {"formula": "Ba4YCu3O9", "space_group": "Pm-3n", "share_of_atoms": 0.136, "formation_energy_eV_per_atom": -2.271, "structure_is_from": "the Materials Project"}, {"formula": "BaY2CuO5", "space_group": "Pnma", "share_of_atoms": 0.048, "formation_energy_eV_per_atom": -2.987, "structure_is_from": "the Materials Project"}], "energy_above_that_mixture_meV_per_atom": 7}, "measured": ["Measured on Ba4Y2Cu6O13 (Pmmm): volume 14.02 Å³/atom (diffraction)."], "structure": {"cell": {"a": 7.659, "b": 7.782, "c": 23.625}, "sites": [["Ba", "16n", 0.2421, 0, 0.0958], ["Y", "8d", 0.25, 0, 0.25], ["Cu", "8h", 0, 0.2408, 0], ["Cu", "16m", 0, 0.2487, 0.3179], ["O", "4a", 0, 0, 0], ["O", "8i", 0, 0, 0.188], ["O", "8i", 0, 0, 0.3094], ["O", "16j", 0.25, 0.25, 0.1896], ["O", "16m", 0, 0.2281, 0.4243]], "relaxed_in": "r²SCAN", "before_relaxation": {"source": "a calculated one from the Alexandria database", "space_group": "Fmmm", "cell": {"a": 7.719, "b": 7.855, "c": 24.102}, "sites": [["Ba", "16n", 0.2419, 0, 0.0958], ["Y", "8d", 0.25, 0, 0.25], ["Cu", "8h", 0, 0.2417, 0], ["Cu", "16m", 0, 0.2488, 0.3166], ["O", "4a", 0, 0, 0], ["O", "8i", 0, 0, 0.1882], ["O", "8i", 0, 0, 0.3087], ["O", "16j", 0.25, 0.25, 0.1901], ["O", "16m", 0, 0.227, 0.4249]]}}, "notes_on_the_results": {"notes": ["Through its 9 O, Ba shares faces with 4 Ba, 1 Y and 4 Cu, edges with 2 Cu, and corners with 6 Ba, 4 Y and 2 Cu. Through its 8 O, Y shares faces with 2 Ba, edges with 4 Y and 8 Cu, and corners with 8 Ba. Through its 3 O, Cu1 shares edges with 4 Ba, and corners with 4 Ba and 3 Cu (Cu–O–Cu 169 to 180°). Through its 5 O, Cu2 shares faces with 4 Ba, edges with 4 Y, and corners with 5 Cu (Cu–O–Cu 168 to 172°).", "Another structure of this formula, one from the Materials Project in space group Pmmm, lies 3 meV per atom below the crystal, which counts as a tie, and its volume is about 2% smaller.", "Whether the band gap is direct is left open, since the calculated cell is nearly 2 copies of a smaller one, whose bands it folds together.", "Without a U, the gap in r²SCAN of a compound with moments on an open d shell can be several times too narrow."]}, "run_times": {"relaxation_and_ground_state": ["The learned potential PET-MAD, first guess at the structure, which DFT may not use (25 atoms): 18 s on 4 vCPUs (AMD EPYC).", "r²SCAN single point, 4 runs (25 atoms): from 18 s to 37 s (both of those: 25 k-points, spin-polarised) on 4 vCPUs (AMD EPYC), summing to 1.9 min.", "r²SCAN single point, 12 runs (spin-polarised): from 14 s (25 atoms, 72 k-points, light settings) to 51 s (25 atoms, 243 k-points) on 16 vCPUs (AMD EPYC), summing to 6.2 min.", "r²SCAN relaxation, 4 runs (25 atoms, 100 k-points): from 19 s (5 steps) to 63 s (spin-polarised, 5 steps) on 16 vCPUs (AMD EPYC), summing to 2.8 min.", "r²SCAN single point with band energies, 3 runs (25 atoms, 100 k-points, spin-polarised): from 48 s (bands at 17 k-points) to 72 s (bands at 78 k-points) on 16 vCPUs (AMD EPYC), summing to 3.0 min.", "Together these used 3.3 vCPU-hours."]}}